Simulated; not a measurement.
{"film": "amorphous In–Ga–Mg oxide (In:Ga:Mg = 1:1:1)", "defect": "an oxygen vacancy", "series": "Oxygen vacancies in amorphous In–Ga–Mg oxide (In:Ga:Mg = 1:1:1), from site to site", "method": "Plane-wave PAW DFT in our DFT code, at the one k-point (¼, ¼, ¼) and at the film's own fixed lattice. r²SCAN found the structures, with the middle of a smooth cutoff at 330 eV in the searches and then at 540 eV. HSE06, DD-PBE0 and HISS are single points at those structures, at 510 eV. DD-PBE0 has 1/ε∞ = 0.3 of exact exchange, by the film's calculated ε∞, and HISS is a double range-separated hybrid. An even number of electrons was relaxed without spin, and then tested for a lower magnetic state in r²SCAN, but in the hybrids only at saddles with a narrow gap. \"HSE06, relaxed\" is no single point, but has each structure converged again in HSE06. At each charge DFT relaxed starting structures about the site, and for a full shell that stayed there a learned potential proposed more. The lowest form at the site was taken, which needn't be the lowest in the cell. Where hops were searched, it then settled, step by step, into any lower minimum that it reaches with its electrons kept, either over less than 0.2 eV or, if that minimum is no hop away, by a way no higher than its lowest hop. Values are for the settled form unless they say otherwise. A vacancy lies at that O site of the perfect film which is left over when all O are matched to those by the least movement, so it can move while trapped electrons stay on some of the same metals. An ionised one often settles at another site, and its main level then includes that move. Annealing, which wasn't done, would let an ionised one find lower sites and the glass close up further about it, and so raise its levels. Where no other start held two electrons, some moved metals or an O by 1 to 3 Å to make room for them, and how fast such a form arises is unknown. A formation energy has the Fermi level at the conduction edge, counts O from ½O₂ and H from ½H₂ at rest, and has Kumagai and Oba's correction for a charge's images. A level (q/q′) is the Fermi level at which those charges tie. Levels are counted from the same method's conduction edge in the perfect cell, with its atoms at rest, so a negative one is in the gap and a positive one in the band. That edge is at Γ, from a 2×2×2 mesh. Electrons that spread over more than a quarter of the atoms are the band's, and give no value. Atoms' shares and charges, lengths and harmonic wavenumbers are r²SCAN's. A free energy adds the ideal gas and three modes for each atom that comes or goes, and no other change in the film's vibrations or edges. To see whether the glass itself had relaxed, each full shell's form was undone, with any missing O put back in the best of up to 25 holes. A form one hop away wasn't, and may include such a gain. It's the end of one of the lowest few hops, and others may end lower. A metal counts as bonded to O and to H within 2.65 and 2.45 Å for In, 2.35 and 2.2 Å for Ga and 2.65 and 2.45 Å for Mg. A bond to O is broken or made if it passes that by 0.15 Å on both sides. Coordinates are in Å from the O, the vacant site, the H or the middle of two H.", "film's_making": "The film is modelled by 6 cubic and periodic cells of 154 atoms, with no surface and no hydrogen of their own. They're fully oxidised (In at +3, Ga at +3, Mg at +2), so no cation dopes them, and they have no carriers. A learned potential cooled each from a melt, at 30 K/ps from 1,900 to 700 K, at no pressure. Its cations began mixed at random, and cells so small can't show whether they would separate. r²SCAN relaxed the cells to zero pressure, though a cube keeps a shear stress, mostly of 1 to 2 GPa, and aged them: it put a vacancy (neutral, and +2) or a proton at each O, or a hydride beside each metal atom, relaxed, undid that and relaxed again, and kept forms that were over 0.04 eV lower with no O–O or metal–metal bond. A wider search can still find lower ones. A sputtered or ALD film isn't made so, and its structure may differ.", "known_errors": "A random sample of defects was repeated, across some tens of amorphous oxides of In or Sn with various other cations. At the same structures, 34 r²SCAN levels differed in VASP by 0.03 eV, and 70 formation energies by 0.05 (root mean squares; 2 and 4% of the gap). From each method's conduction edge, 136 levels lay on average 0.53 eV higher in r²SCAN than in the RPA with G₀W₀'s edge, and 0.38 higher in HSE06 (20 and 14% of G₀W₀'s gap). DD-PBE0's and HISS's differed from the RPA's by 2 and 4% of it (root mean squares), though their gaps are 19 and 23% wider. None of those was a one-electron level, or that of a hydroxyl's own search. The following tests are of the same methods in amorphous In–Ga–Zn oxides, and not in this film. At 34 sites r²SCAN's search was repeated with twice the effort and another seed. Of their 60 forms, 49 kept their energy within 0.05 eV. Seven came out lower, by up to 0.4 eV (about 30% of r²SCAN's gap), and four higher, by up to 0.75. Forms in five compositions were relaxed again in cells eight times as large, in r²SCAN at the lower cutoff and with no new search. Some bare vacancies then gave their electrons to the band, and fell by 0.4 to 1.5 eV (30% of r²SCAN's gap or more), so the small cell can hold forms that a film wouldn't. They were all three neutral ones whose filled level lay within 0.3 eV of the conduction edge, three of 13 from there to 0.7, and seven of nine at +1 within 0.6, but none of 13 deeper forms. With electrons kept at the defect, 39 levels moved by 0.05 eV (root mean square; 4% of that gap), and 81 formation energies by 0.06, but 20 others, in which more than five atoms move over 0.5 Å, by 0.18 (15%). Where the ionised vacancy barely stays at its site, how far it settles depends on the search. ", "lab_check": "Nothing that this method gives for defects in this film has been checked against measurements. Against six measured amorphous oxides with Sn or Mg, HSE06's gaps were on average 31% too narrow, and HISS's and DD-PBE0's 12 and 15% off (root mean squares). What follows is of the same method in oxides of In, Ga and Zn alone. We found no measured thermodynamic level or formation energy of this defect in an amorphous film, so those and their trends with composition are unchecked. In crystalline ZnO, each method makes the vacancy deep, with no stable +1 charge, as is observed. Its filled level's depth there was 32% (1.0 eV) less than its absorption peak's energy in HSE06, which misses our bar of 0.8 eV, and 9 to 11% less in DD-PBE0 and HISS. With no bar set, 53 neutral vacancies' filled levels in amorphous InGaZnO₄ were compared with the mean optical depths of states in two sorts of transistor, which were put down to vacancies only by comparison with DFT. On average HSE06's were 17 and 31% too shallow, DD-PBE0's 36 and 13% too deep, and HISS's within 15%. HSE06's gap of amorphous InGaZnO₄ is 21% under measured ones, and DD-PBE0's and HISS's are 8 to 9% over.", "cell": {"atoms": "In22 Ga22 Mg22 O88", "side_Å": 12.46, "film's_density_g/cm³": 5.2}, "site": "cell 4, site 106 (InGa2Mg), an O that was chosen at random, apart from its cell's others", "that_O_in_the_perfect_film": {"its_metals_(and_how_many_O_each_has)": "Ga at 1.84 Å (4 O), Ga at 1.95 Å (4 O), In at 2.17 Å (5 O), Mg at 2.25 Å (5 O)", "Bader_charge_e": -1.36, "electron's_potential_energy_over_the_mean_at_O_eV": -1.02, "atoms_within_3.5_Å_xyz": "O 0.00 0.00 0.00; Ga 1.67 -0.47 -0.61; Ga -0.50 -1.53 1.11; In -1.72 0.59 -1.18; Mg -0.53 1.43 1.65; O -1.42 -0.24 2.13; O -1.51 2.40 0.27; O 1.43 -2.24 -1.18; O 2.78 -0.23 0.86; O -1.92 -1.31 -1.99; O 0.72 -1.88 2.39; O -1.22 -2.91 0.22; O 2.18 0.00 -2.32; O 0.99 2.72 -1.47; O 1.14 2.30 2.11"}, "cell's_gap_eV": {"r²SCAN": 1.87, "HSE06": 2.9, "DD-PBE0": 4.09, "HISS": 3.84, "HSE06, relaxed": 2.98}, "calculated_static_permittivity_in_the_correction": 12.0, "charges": [{"charge": "+2", "starting_structures": "29, of which 7 went to another place or bonding", "film's_change": {"furthest_move": "Mg by 1.70 Å", "move_over_0.5_Å": "3 Mg, 2 In, 10 O and 2 Ga", "bonds_broken": "3 In–O, 2 Ga–O and 8 Mg–O", "bonds_made": "5 In–O, 4 Ga–O and 4 Mg–O"}, "atoms_within_3.5_Å_xyz": "O -1.09 -0.23 1.73; Ga -0.25 -1.77 1.08; O 0.95 -2.05 -0.38; Mg -0.60 1.66 1.70; Ga 2.28 -0.81 -0.61; O -1.54 2.11 0.05; In -2.15 0.58 -1.62; O 2.65 -0.17 1.07; O 1.89 -0.17 -2.30; O -1.60 -1.30 -2.23; O 0.98 2.76 -1.53; O -1.32 -3.02 0.39; O 1.19 2.40 2.06; O 0.55 -2.02 2.76", "formation_energy_eV": {"r²SCAN": 4.23, "HSE06": 4.42, "DD-PBE0": 5.49, "HISS": 5.52, "HSE06, relaxed": 4.52}, "of_which_the_images'_correction_in_r²SCAN_eV": 0.28, "a_lower_form_one_hop_away": {"hop": "the vacancy moves", "barrier_in_r²SCAN_eV": 0.97, "formation_energy_eV": {"r²SCAN": 3.72, "HSE06": 3.94, "DD-PBE0": 5.04, "HISS": 5.1, "HSE06, relaxed": 4.02}}}, {"charge": "+1", "starting_structures": "5, of which 1 gave electrons to the conduction band", "trapped_electrons": {"of_the_highest_filled_level": "In with 4 O has 36% (and gains 0.50 e)"}, "film's_change": {"furthest_move": "In by 1.43 Å", "move_over_0.5_Å": "1 In, 2 Mg, 1 O and 1 Ga", "bonds_broken": "1 In–O and 6 Mg–O", "bonds_made": "3 In–O, 2 Ga–O and 3 Mg–O"}, "trapped_electrons'_Kohn–Sham_level_eV": {"r²SCAN": -0.66, "HSE06": -1.13, "DD-PBE0": -2.14, "HISS": -1.61}, "formation_energy_eV": {"r²SCAN": 4.77, "HSE06": 4.9, "DD-PBE0": 5.51, "HISS": 5.8}, "of_which_the_images'_correction_in_r²SCAN_eV": 0.07}, {"charge": "0", "starting_structures": "33, of which 3 gave electrons to the conduction band", "trapped_electrons": {"of_the_highest_filled_level": "Ga with 3 O has 18% (and gains 0.74 e), Ga with 3 O has 9% (and gains 0.37 e), In with 4 O has 7% (and gains 0.23 e)", "closest_of_those_metals": "Ga–Ga at 2.58 Å, against 2.97 in the perfect film"}, "film's_change": {"furthest_move": "Mg by 0.35 Å"}, "atoms_within_3.5_Å_xyz": "Ga 1.40 -0.45 -0.58; Ga -0.38 -1.47 0.98; In -1.61 0.55 -1.11; O -1.35 -0.17 1.95; Mg -0.67 1.63 1.90; O -1.46 2.33 0.28; O 2.69 -0.22 0.82; O 1.41 -2.27 -1.21; O -1.91 -1.32 -1.99; O 2.11 0.00 -2.27; O 0.64 -1.82 2.45; O -1.20 -2.89 0.21; O 0.99 2.76 -1.49; O 1.11 2.33 2.17; O -3.43 0.64 -0.01", "trapped_electrons'_Kohn–Sham_level_eV": {"r²SCAN": -1.75, "HSE06": -2.42, "DD-PBE0": -3.47, "HISS": -3.03, "HSE06, relaxed": -2.43}, "formation_energy_eV": {"r²SCAN": 4.26, "HSE06": 4.13, "DD-PBE0": 4.24, "HISS": 4.59, "HSE06, relaxed": 4.12}, "a_lower_form_one_hop_away": {"hop": "the vacancy moves", "barrier_in_r²SCAN_eV": 1.67, "formation_energy_eV": {"r²SCAN": 4.04, "HSE06": 3.83, "DD-PBE0": 3.93, "HISS": 4.27, "HSE06, relaxed": 3.83}}}], "level_(+2/0)_from_the_conduction_edge_eV": {"r²SCAN": 0.01, "HSE06": -0.15, "DD-PBE0": -0.62, "HISS": -0.47, "HSE06, relaxed": -0.2}, "that_level_with_the_lower_forms_one_hop_away_eV": {"r²SCAN": 0.16, "HSE06": -0.05, "DD-PBE0": -0.56, "HISS": -0.42, "HSE06, relaxed": -0.09}, "stable_charge_at_the_conduction_edge,_before_any_hop": {"r²SCAN": "+2", "HSE06": "0", "DD-PBE0": "0", "HISS": "0", "HSE06, relaxed": "0"}, "those_methods_agree_on_it": false, "levels_with_every_charge_at_the_chosen_site_eV": {"(+2/+1)": {"r²SCAN": 0.54, "HSE06": 0.47, "DD-PBE0": 0.02, "HISS": 0.28}, "(+1/0)": {"r²SCAN": -0.51, "HSE06": -0.77, "DD-PBE0": -1.27, "HISS": -1.21}}, "correlation_energy_U_there,_the_second_electron's_level_less_the_first's_eV": {"r²SCAN": -1.05, "HSE06": -1.24, "DD-PBE0": -1.29, "HISS": -1.49}, "notes": ["At charge +2, the film doesn't go back once the defect is undone, but in r²SCAN stays 0.12 eV over where it began.", "At charge +1, relaxing in HSE06 led to another structure, with a move of 1.1 Å, so that has no value."], "note_on_the_runs": "A run of rough relaxations has up to four, with the time of all and the steps of the longest.", "run_times": ["rough r²SCAN relaxations of a search, in our DFT code, 38 runs (153 to 154 atoms): 50 to 1,761 s each on 4 vCPUs (AMD EPYC, Intel Xeon).", "relaxations with a learned potential, and not DFT, 2 runs (153 atoms): 3 to 6 s each on one shared H100.", "r²SCAN relaxation and single point, in our DFT code, 5 runs (153 to 154 atoms): 197 to 897 s each on 8 vCPUs (AMD EPYC, Intel Xeon).", "single points in HSE06, DD-PBE0, HISS, with the search for lower states, in our DFT code, 4 runs (153 to 154 atoms): 39 to 92 s each on one H100.", "HSE06 relaxation and single point, in our DFT code, 4 runs (153 to 154 atoms): 20 to 43 s each on one H100.", "the molecule O₂ in each method, in our DFT code (2 atoms): 476 s on 8 vCPUs (Intel Xeon).", "r²SCAN force constants by finite differences, in our DFT code (154 atoms): 255 s on 8 vCPUs (Intel Xeon).", "single points in r²SCAN, HSE06, DD-PBE0, HISS, with the search for lower states, in our DFT code (154 atoms): 97 s on one H100.", "single points in HSE06, with the search for lower states, in our DFT code (154 atoms): 34 s on one H100."]}